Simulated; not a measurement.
{"material": "amorphous Al₅₃Y₂₄Hf₂₃ oxide", "nominal_atomic_percent": {"Al": 20.27, "Hf": 8.8, "O": 61.76, "Y": 9.18}, "how_its_cells_were_made": "The learned potential PET-MAD-S 1.6 cooled 6 melts of about 102 atoms (starting temperature 4000 to 4400 K) at 89 to 97 K/ps, with its pressure corrected to DFT's, to 45% of their starting temperature, and then to 300 K in a few ps. VASP, in r²SCAN+rVV10 without spin, then relaxed each glass's atoms and volume at 0 K. Springs kept the hot anions from pairing. So fast a quench leaves more disorder than a real glass has, and the composition may really crystallise or unmix.", "cell": "Number 3 of 6. One cell's values scatter about the glass's.", "atoms_in_the_cell": {"Al": 21, "Hf": 9, "O": 63, "Y": 9}, "structure": {"method": "A learned potential's quench, last relaxed in r²SCAN+rVV10 by our DFT code.", "cubic_cell_side_angstrom": 10.71, "positions_angstrom": {"Al": [[9.88, 1.63, 2.18], [5.67, 4.11, 3.15], [3.95, 3.08, 1.05], [1.42, 3.16, 8.52], [3.17, 9.97, 8.11], [7.45, 6.52, 7.51], [1.24, 3.72, 0.71], [10.35, 2.58, 5.35], [4.45, 0.41, 5.5], [0.62, 4.26, 3.25], [3.19, 2.84, 4.2], [1.54, 7.52, 8.96], [7.43, 9.59, 4.03], [8.02, 9.52, 6.94], [10.64, 7.71, 6.5], [5.76, 0.13, 1.68], [5.2, 4.53, 6.21], [9.57, 7.41, 3.81], [4.84, 8.63, 3.61], [2.12, 6.2, 0.68], [2.23, 0.84, 10.28]], "Hf": [[2.02, 7.52, 3.64], [8.07, 0.49, 9.96], [10.62, 0.15, 8.03], [7.88, 3.09, 7.95], [2.11, 5.06, 6.29], [7.31, 3.34, 0.51], [7.15, 8.18, 9.83], [2.69, 0.33, 2.35], [7.08, 6.75, 1.9]], "O": [[5.68, 1.45, 6.19], [6.15, 3.81, 4.81], [3.17, 3.4, 8.52], [2.96, 6.86, 9.81], [1.48, 2.83, 3.99], [4.28, 8.69, 8.34], [6.74, 1.95, 9.42], [6.54, 10.15, 0.24], [7.19, 8.07, 6.59], [8.55, 1.53, 0.96], [2.98, 4.57, 0.4], [10.65, 3.15, 1.82], [8.48, 6.2, 3.23], [2.79, 7.47, 1.7], [0.85, 3.62, 6.9], [7.85, 10.49, 5.51], [3.68, 0.33, 9.45], [6.13, 6.67, 8.72], [8.71, 3.54, 9.69], [1.19, 1.45, 9.0], [4.5, 1.32, 1.37], [0.21, 1.03, 6.18], [3.86, 5.76, 7.07], [0.96, 8.35, 5.26], [5.12, 9.58, 5.08], [3.34, 0.37, 6.83], [6.96, 3.1, 2.49], [2.27, 2.17, 0.78], [1.0, 6.65, 7.5], [2.17, 9.62, 3.54], [7.83, 5.28, 0.59], [3.89, 7.42, 4.44], [7.4, 9.8, 8.58], [0.2, 7.6, 2.71], [5.74, 7.52, 0.45], [1.11, 5.21, 1.8], [5.65, 5.7, 2.61], [5.86, 3.78, 7.73], [8.44, 5.02, 7.52], [8.97, 1.24, 8.19], [9.82, 9.22, 7.04], [8.63, 7.25, 8.75], [3.65, 1.15, 4.1], [5.36, 3.68, 0.11], [0.67, 4.14, 9.79], [10.09, 4.14, 4.46], [9.08, 9.1, 3.65], [9.92, 10.26, 9.95], [0.36, 0.28, 2.23], [9.51, 6.84, 5.51], [6.78, 0.23, 3.08], [4.43, 9.67, 2.19], [3.62, 3.78, 5.61], [9.52, 1.56, 3.93], [1.63, 5.61, 4.46], [8.47, 8.0, 0.67], [0.59, 7.12, 10.43], [6.53, 8.25, 3.29], [4.03, 3.51, 2.8], [2.12, 10.1, 0.57], [1.55, 9.27, 8.47], [6.34, 5.9, 6.14], [8.63, 2.84, 6.06]], "Y": [[3.96, 8.67, 0.1], [9.52, 5.58, 9.83], [10.53, 8.95, 0.96], [8.25, 5.02, 5.13], [7.28, 1.8, 4.58], [4.48, 5.19, 9.31], [0.09, 10.32, 4.45], [4.76, 1.87, 8.15], [5.01, 7.7, 6.52]]}}, "density": {"method": "The volume that VASP's r²SCAN+rVV10 gave after the learned potential's quench.", "known_error": "It was 4% from the measured density (root mean square) in 45 oxide glasses and dense films.", "g_per_cm3": 5.38}, "thermal_conductivity": {"method": "Calculated by the harmonic theory of Allen and Feldman, in r²SCAN+rVV10 without spin, by our plane-wave PAW DFT code. That relaxed the cell's atoms again at its volume, to 0.003 eV/Å, and found its force constants by perturbation theory, at 500 eV and Γ. They were interpolated to 4×4×4 wavevectors, with the long-ranged forces of the Born charges. A mode's diffusivity sums its couplings to the others by the heat flux, and we gave that sum's delta function a Gaussian's standard deviation of 1.3 meV, which is four spacings of the lower half of the modes. The modes have Bose–Einstein statistics, and the structure is frozen at every temperature. Anharmonicity, the long free paths of sound waves, any electrons' heat and a film's interfaces are left out.", "known_error": "It usually reads low, and it failed its check on films. For about 55 bulk oxide glasses at room temperature, it gave a median 0.8 of the measured value, and 0.65 to 1.1 for eight in ten. About a quarter of those were measured as diffusivities, which we multiplied by our own heat capacities. For 19 oxide and nitride films the median was 0.8 too, but that range was 0.5 to 1.6, and it predicted the changes between one laboratory's films no better than assuming none. In–Zn and In–Ga–Zn oxides read 0.45 to 0.75, and no oxide of Hf or Zr could be checked. Other temperatures are nearly unchecked, and the cold values can be much lower still, as Si₃N₄'s was at 100 K.", "cautions": ["Some of these results are doubtful; see the notes after them."], "at_300_k_w_per_m_k": 0.917, "along_x_y_and_z_at_300_k_w_per_m_k": [0.837, 0.969, 0.946], "by_temperature_w_per_m_k": {"100 K": 0.421, "150 K": 0.603, "200 K": 0.741, "250 K": 0.843, "300 K": 0.917, "400 K": 1.01, "500 K": 1.07, "600 K": 1.1}, "notes_on_the_results": {"cautions": ["In this cell, some interpolated modes away from Γ are imaginary, and are left out."]}}, "dielectric_response": {"method": "Perturbation theory in r²SCAN+rVV10 by our DFT code, on a shifted 2×2×2 mesh, with the ions' part from the harmonic modes at Γ. One soft mode can dominate that part in a cell.", "known_error": "These weren't themselves checked against measurements. In 356 oxide cells both constants were a median 2% above those of a method in VASP, whose static constant erred by about 25% against measured oxides. That one was 1.6 to 1.8 times too high for five of nine films with much La or Zr, and only 0.4 to 0.6 of the four highest measured constants, those of Nb₂O₅, SrTa₂O₆, LaLuO₃ and a bismuth borate.", "electronic_dielectric_constant": 3.47, "static_dielectric_constant": 15.1, "mean_born_charges_e": {"Al": 2.79, "Hf": 4.67, "O": -2.14, "Y": 3.76}}, "run_times": ["r²SCAN+rVV10 relaxation, perturbation theory with a field and Allen–Feldman sums in our DFT code (102 atoms): 582 s on 16 vCPUs (AMD EPYC)."]}